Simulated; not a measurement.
{"formula": "TlCrS2", "space_group": "R3m", "property": "relaxed structure and formation energy", "method": {"name": "r²SCAN", "program": "our DFT code", "known_error": "On compounds other than oxides and halides in our tests, it missed measured formation enthalpies by 0.06 eV per atom and volumes by 1.6% on average. Its competing phases and elements may have used one too. Put on one zero, their energies agreed within 0.13 meV per atom in nine of ten, but about one magnetic run in fifty ended in another state."}, "notes": ["A learned potential took the relaxation's first steps, and DFT finished it. No distortion of lower symmetry was looked for, except any that an order of spins or orbitals brings, so the crystal may be unstable against one.", "The values with spin–orbit coupling rest on a further run, with no atom moved and the spins started along c. All the others leave it out. In our tests on six compounds, our DFT code and VASP differed by 0.01 eV per atom on average in the coupling's effect on the formation energy.", "The hull is built from a list of measured and predicted phases of these elements, in the same method. Most of those were relaxed by a learned potential and then loosely by DFT, which in a few left the potential's cell as it was.", "In our tests the cohesive energies of 22 transition metals missed by 0.4 eV per atom on average, and a compound carries its elements' errors in proportion.", "Without spin–orbit coupling, which lowers free atoms of Tl, Pb, Bi and Po, the cohesive energy is too high.", "A label such as S1 counts that element's sites, in the structure's order.", "The formation energy is relative to hcp Tl, antiferromagnetic bcc Cr and orthorhombic S₈.", "r²SCAN can choose the wrong magnetic order, or give one to a crystal that really has none."], "caution": "Some of these results are doubtful; see the notes after them.", "values": {"formation_energy_eV_per_atom": -0.84, "energy_above_hull_meV_per_atom": 10, "cohesive_energy_eV_per_atom": 3.71, "band_gap_eV": 0.2, "gap_is_direct": false, "least_direct_gap_eV": 1.27, "density_g_per_cm3": 6.42, "volume_Å3_per_atom": 20.73, "magnetic_order": "ferromagnetic", "kind_of_order_is_decided_in_this_method": false, "net_moment_μB_per_formula_unit": 3.0, "formation_energy_with_spin_orbit_eV_per_atom": -0.805, "band_gap_with_spin_orbit_eV": 0.0, "dimensions_of_bonding": 3, "is_polar": true, "nearest_neighbours_Å": {"Cr–S": 2.43, "Tl–S": 3.19}, "neighbours": {"Tl": "6 S at 3.19 Å and 6 Tl at 3.60 Å [distorted TlS₆ trigonal prism]", "Cr": "6 S (3 at 2.43 and 3 at 2.44 Å) [CrS₆ octahedron, angles 85 to 95°]", "S1": "3 Cr at 2.43 Å and 3 Tl at 3.19 Å", "S2": "3 Cr at 2.44 Å and 3 Tl at 3.19 Å"}, "shortest_distances_of_other_pairs_Å": {"Cr–Cr": 3.6, "Tl–Cr": 3.7}, "lowest_mixture_of_other_formulas": [{"formula": "TlCr3S5", "space_group": "C2/m", "share_of_atoms": 0.75, "formation_energy_eV_per_atom": -0.988, "structure_is_from": "the Materials Project"}, {"formula": "Tl2S", "space_group": "P3", "share_of_atoms": 0.25, "formation_energy_eV_per_atom": -0.436, "structure_is_from": "the Materials Project"}], "energy_above_that_mixture_meV_per_atom": 10}, "measured": ["Measured at an unlisted temperature: a = 3.538 Å and c = 21.920 Å (Rosenberg et al., Journal of Physics and Chemistry of Solids 43, 87, 1982; COD 1530653). The relaxed volume is 4.7% larger. In the measured cell, the relaxed fractional coordinates put every atom within 0.03 Å of its measured place.", "The measured magnetic order is ferromagnetic (quoted by Damay et al., arXiv:1009.2616, 2010).", "A real order can be non-collinear, or repeat over a longer distance than any of the few arrangements that are calculated.", "Measured on TlCrS2 (phase not stated): saturation moment per atom 0.497 μB (powder, 3 K).", "Measured: volume 19.80 Å³/atom (diffraction)."], "structure": {"cell": {"a": 3.598, "c": 22.183}, "sites": [["Tl", "3a", 0, 0, 0], ["Cr", "3a", 0, 0, 0.167], ["S", "3a", 0, 0, 0.5575], ["S", "3a", 0, 0, 0.7757]], "relaxed_in": "r²SCAN", "before_relaxation": {"source": "a measured one from the Crystallography Open Database", "space_group": "R3m", "cell": {"a": 3.538, "c": 21.92}, "sites": [["Tl", "3a", 0, 0, 0], ["Cr", "3a", 0, 0, 0.1667], ["S", "3a", 0, 0, 0.5567], ["S", "3a", 0, 0, 0.7767]]}}, "notes_on_the_results": {"notes": ["Through its 6 S, Tl shares a face with 1 Cr, edges with 6 Tl and 3 Cr, and corners with 9 Cr. Through its 6 S, Cr shares a face with 1 Tl, edges with 3 Tl and 6 Cr, and corners with 9 Tl.", "Another structure of this formula, one built by analogy with a form of TlCrTe₂, in space group P-3m1, lies 3 meV per atom above the crystal, which counts as a tie, and has nearly the same volume.", "The relaxed crystal is itself among the listed phases, one from the Materials Project, and the Materials Project or the COD lists a sample in its space group.", "The magnetic order is undecided, since the lowest states are too close to rank with confidence.", "The gap depends on the order: in r²SCAN and on the same k-points, another state, with opposed spins and no net moment, has a gap that is 0.21 eV wider.", "The band gap is indirect, from the zone-boundary point k = (0, 0, 1.5) to a point near k = (0.4, 0.21, 0.5). Both edges of the gap belong to the majority spin. The least direct gap within one spin lies at a point near k = (0.22, 0, 0.56). Here k is in the reciprocal axes of the conventional cell.", "With spin–orbit coupling it has no gap, as the valence and conduction bands, of both spins together, overlap by at least 0.07 eV.", "Calculated moments can open a gap as narrow as this crystal's in one that is really a metal, as r²SCAN's do in TaSe₂, though a real gap may also be wider."]}, "run_times": {"relaxation_and_ground_state": ["Our DFT code, r²SCAN single point, 7 runs: from 7 s (4 atoms, 128 k-points, spin-polarised) to 16 s (8 atoms, 128 k-points, spin-polarised, light settings) on 4 vCPUs (AMD EPYC), summing to 85 s.", "Our DFT code, r²SCAN single point, 2 runs (16 atoms, 64 k-points, spin-polarised, light settings): 9 s each on 16 vCPUs (AMD EPYC).", "Our DFT code, r²SCAN relaxation, 2 runs (4 atoms, spin-polarised): 20 s (512 k-points, 2 steps) and 26 s (256 k-points, 6 steps) on 4 vCPUs (AMD EPYC).", "Our DFT code, r²SCAN relaxation, 3 runs (spin-polarised): from 12 s (8 atoms, 256 k-points, 5 steps) to 33 s (16 atoms, 80 k-points, 8 steps) on 16 vCPUs (AMD EPYC), summing to 60 s.", "Our DFT code, r²SCAN single point with band energies, 3 runs (4 atoms, spin-polarised): from 12 s (196 k-points, bands at 14 k-points) to 22 s (512 k-points, bands at 157 k-points) on 4 vCPUs (AMD EPYC), summing to 53 s.", "Our DFT code, r²SCAN+SOC single point with band energies (4 atoms, 196 k-points, bands at 14 k-points): 35 s on 4 vCPUs (AMD EPYC).", "Together these used 35 vCPU-minutes."]}}